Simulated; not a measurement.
{"formula": "RbBi2", "space_group": "Fd-3m", "property": "sound speeds, the Debye temperature, and rough estimates of the thermal conductivity", "method": {"name": "Christoffel's equation for sound, starting from the crystal as relaxed in AM05", "program": "VASP 6.6.1", "run_in": "AM05", "by_quantity": ["Debye temperature, longitudinal speed of sound, transverse speed of sound: AM05, from the elastic constants"], "in_general": "The elastic constants, from strained cells in the ground state's own method, give the speeds and the Debye temperature. Cahill's model gives the conductivity of a glass, and Slack's formula a rough one for the crystal, with no scattering calculated and the anharmonicity guessed from Poisson's ratio. In our test on 51 measured crystals, with r²SCAN's elastic constants, Slack's was typically off by a factor of 2.6, either way. The ground state's own program gives the stresses. Our own scripts fit the elastic constants to them, and apply the published formulas."}, "values": {"longitudinal_sound_speed_of_a_polycrystal_in_km/s": 2.44, "shear_sound_speed_of_a_polycrystal_in_km/s": 1.17, "Debye_mean_of_the_sound_speeds_in_km/s": 1.31, "highest_sound_speed_in_any_direction_in_km/s": 2.44, "lowest_sound_speed_in_any_direction_in_km/s": 1.16, "acoustic_impedance_of_a_polycrystal_in_MRayl": 18.8, "Debye_temperature_from_the_elastic_constants_in_K": 118, "least_lattice_thermal_conductivity_at_300_K_by_Cahill's_model_in_W/(m_K)": 0.24, "lattice_thermal_conductivity_at_300_K_by_Slack's_formula_in_W/(m_K)": null}, "structure": {"origin_choice": 2, "cell": {"a": 9.532}, "sites": [["Rb", "8a", 0.125, 0.125, 0.125], ["Bi", "16d", 0.5, 0.5, 0.5]], "relaxed_in": "AM05", "starting_structure": "a calculated one from the Materials Project"}, "notes_on_the_results": {"notes": ["Sound, from the elastic constants by VASP's AM05: in a polycrystal 2.44 km/s lengthwise and 1.17 in shear, from a bulk modulus of 31.8 GPa, a shear modulus of 10.5 GPa and a density of 7.72 g/cm³. Its acoustic impedance is 18.8 MRayl.", "The three waves' speeds in km/s are 2.44, 1.16 and 1.16 along a. Over all directions they range from 1.16 to 2.44.", "Debye temperature: 118 K, from a mean speed of 1.31 km/s, which is over the single crystal's directions and weights the slowest waves most.", "Cahill's model gives 0.24 W/(m K) at 300 K for the conductivity that its lattice would have as a glass, which is roughly the least that it could have.", "In AM05 it is a metal, whose electrons carry and scatter heat, so Slack's estimate is left out."]}, "run_times": {"this_calculation": ["The learned potential PET-OMat, finite-difference Hessian to precondition DFT's relaxation, 2 runs (6 atoms): 9 s each on 4 vCPUs (AMD EPYC).", "VASP, AM05 relaxation in a fixed cell for the elastic constants, 2 runs (6 atoms, 10×10×10 k-mesh, 2 steps): 5.6 to 5.9 min each on 16 vCPUs (Intel Xeon).", "Together these used 3.1 vCPU-hours."]}}